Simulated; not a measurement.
{"formula": "BaSn(AsO4)2", "space_group": "C2/m", "property": "Bader charges", "method": {"name": "r²SCAN, with Bader's analysis of the density", "program": "our DFT code", "known_error": "In our tests on over 100 crystals, our DFT code's and VASP's mean charges of an element differed by 0.01 e in the median, and by about 0.3 e at most, in perchlorates, where our DFT code's match a calculation with all the electrons."}, "notes": ["A Bader charge is not an oxidation state: in a salt it's usually smaller, and in an alloy it also counts how the atoms share the space.", "Our own script averages the atoms' charges, and gives any maximum of the density on a bond between two like atoms of a non-metal or metalloid to those atoms.", "The values leave out spin–orbit coupling.", "The remaining notes are on the crystal's structure and ground state.", "The gap in r²SCAN is typically 20 to 30% too narrow, by our tests."], "structure": {"cell": {"a": 8.316, "b": 5.51, "c": 7.994, "beta": 94.67}, "sites": [["Ba", "2a", 0, 0, 0], ["Sn", "2c", 0, 0, 0.5], ["As", "4i", 0.3735, 0, 0.7067], ["O", "4i", 0.2425, 0, 0.5352], ["O", "4i", 0.3092, 0, 0.8977], ["O", "8j", 0.0078, 0.249, 0.3077]], "relaxed_in": "r²SCAN", "starting_structure": "a calculated one, made by putting other elements into a structure from the Materials Project or the Crystallography Open Database and relaxing it with the learned potential PET-OMat"}, "values": {"mean_charges_e": {"Ba": 1.72, "Sn": 2.69, "As": 2.84, "O": -1.26}, "mean_basin_volumes_Å3": {"Ba": 25.6, "Sn": 9.6, "As": 7.9, "O": 16.1}}, "ground_state": {"method": "r²SCAN", "program": "our DFT code", "energy_above_hull_meV_per_atom": 0, "magnetic_order": "none"}, "run_times": {"this_property": ["Our DFT code, r²SCAN single point with Bader charges (12 atoms, 240 k-points): 22 s on 4 vCPUs (AMD EPYC)."]}}